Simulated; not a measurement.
{"formula": "YScTe2", "space_group": "R-3m", "property": "plasma frequency and Fermi velocity", "method": {"name": "r²SCAN+rVV10", "program": "The DFT code and BoltzTraP2 26.3.1", "known_error": "In our tests on 28 metals, its plasma frequencies missed the measured ones by 13% in the median and were mostly too high, most of all in the magnets Fe and FeSn, at 1.7 and 2.6 times the measured."}, "notes": ["BoltzTraP2 interpolated the bands from 512 irreducible k-points. The sums over the Fermi surface are at 300 K, without spin–orbit coupling. The plasma frequency is Drude's, unscreened. All electrons are taken to have one mean free path λ, which isn't calculated. Correlations that make electrons heavier are left out."], "caution": "The crystal's structure or ground state is in some doubt; see the notes after the results.", "values": {"plasma_frequency_eV": 4.94, "rms_fermi_velocity_1e5_m_per_s": 6.26, "resistivity_times_mean_free_path_1e-16_ohm_m2": 13.3, "lowest_plasma_frequency_eV": 4.91, "highest_plasma_frequency_eV": 4.96, "resistivity_times_mean_free_path_along_best_axis_1e-16_ohm_m2": 13.2, "resistivity_times_mean_free_path_along_worst_axis_1e-16_ohm_m2": 13.4}, "structure": {"cell": {"a": 4.242, "c": 20.806}, "sites": [["Y", "3a", 0, 0, 0], ["Sc", "3b", 0, 0, 0.5], ["Te", "6c", 0, 0, 0.245]], "relaxed_in": "r²SCAN+rVV10", "starting_structure": "a calculated one from the Alexandria database"}, "ground_state": {"method": "r²SCAN+rVV10", "program": "dft", "energy_above_hull_meV_per_atom": 59, "magnetic_order": "none"}, "notes_on_the_results": {"notes": ["The plasma frequency is 4.96 eV in the ab plane and 4.91 along c, with a root mean square of 4.94. On their own k-mesh, these sums have 0.65 states per eV and atom at the Fermi level.", "The resistivity times λ is 13.2 × 10⁻¹⁶ Ω m² in the ab plane and 13.4 along c, with a harmonic mean of 13.3.", "The remaining notes are on the crystal's structure and ground state.", "Another structure of this formula, one from OQMD in space group P-3m1, lies 45 meV per atom below the crystal."]}, "run_times": {"this_property": ["r²SCAN+rVV10 single point with band energies, 2 runs (4 atoms, 500 k-points): 14 s (bands at 98 k-points) and 15 s (bands at 213 k-points) on 4 vCPUs (Intel Xeon).", "r²SCAN+rVV10 single point with band energies, 3 runs (4 atoms, 500 k-points): from 6 s (bands at 320 k-points) to 10 s (bands at 512 k-points) on 16 vCPUs (Intel Xeon), summing to 23 s.", "BoltzTraP2, band interpolation and Boltzmann transport, 3 runs (4 atoms, 5 bands): from 6 s (98 irreducible k-points) to 8 s (512 irreducible k-points) on 4 vCPUs (AMD EPYC), summing to 21 s.", "Together these used 9.5 vCPU-minutes."]}}